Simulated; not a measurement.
{"formula": "La2AuGaAl6", "space_group": "P4mm", "property": "surface energy and work function", "of": {"face": "(0 0 1)", "terminations": ["Ga, with 2 Al at 1.46 Å beneath it as cut", "La, with Al at 1.22 Å beneath it as cut"]}, "method": {"name": "r²SCAN on a slab", "program": "dft", "known_error": "In our r²SCAN tests, work functions were 0.2 eV too low on average and up to 0.7 (37 faces of 16 crystals), and five elements' mean surface energies within 21% of measurement; compounds' are untested."}, "notes": ["The surface stress is rough: in our test on one face of a metal, it went from 0.8 to 1.9 N/m with the mesh and the thickness.", "The cut breaks 21.1 La–Al (3.50 Å), 21.1 La–Ga (3.33 Å) and 5.3 Ga–Al (2.50 Å) bonds per nm², for the two new faces together.", "The slab's two sides differ, so its energy and stress are their means, and any pair of numbers is in the order of the terminations.", "The slab is bare and stoichiometric. A learned potential (PET-OMat) chose its cut and starting positions, from which r²SCAN relaxed it, with its middle held. A reconstruction may have been missed, and no other thickness was tried.", "The values leave out spin–orbit coupling."], "structure": {"cell": {"a": 4.352, "c": 10.964}, "sites": [["La", "1a", 0, 0, 0], ["La", "1b", 0.5, 0.5, 0.4956], ["Au", "1a", 0, 0, 0.6219], ["Ga", "1b", 0.5, 0.5, 0.1172], ["Al", "1a", 0, 0, 0.3924], ["Al", "1b", 0.5, 0.5, 0.8889], ["Al", "2c", 0.5, 0, 0.2505], ["Al", "2c", 0.5, 0, 0.7477]], "relaxed_in": "r²SCAN", "starting_structure": "a guess, made by putting other elements into another crystal's structure, and relaxing or resizing it with learned potentials", "slab": {"atoms": 10, "thickness_A": 11.0, "surface_cell": {"a": 4.35, "b": 4.35, "gamma": 90.0}}}, "values": {"mean_surface_energy_J_per_m2": 1.25, "work_function_eV": [4.61, 2.48], "mean_tensile_surface_stress_averaged_over_directions_N_per_m": 0.4, "outer_atoms_move_out_from_slab_middle_A": [{"Ga": 0.0}, {"La": -0.34}]}, "ground_state": {"method": "r²SCAN", "program": "dft", "energy_above_hull_meV_per_atom": 0, "magnetic_order": "none"}, "notes_on_the_results": {"notes": ["Another cut of this face gives 1.21 J/m², as the mean of its two sides."]}, "run_times": {"this_property": ["The learned potential PET-OMat, first guess at the structure, which DFT may not use (10 atoms): 18 s on 4 vCPUs (AMD EPYC).", "The learned potential PET-OMat, screening and relaxations of candidate slabs, 3 runs (at most 112 atoms): from 29 s (1 face) to 3.5 min (12 faces) on 16 vCPUs (AMD EPYC), summing to 4.7 min.", "r²SCAN relaxation in a fixed cell, 4 runs (cell with vacuum): from 8 s (10 atoms, 81 k-points, 4 steps) to 78 s (30 atoms, 36 k-points, 6 steps) on 16 vCPUs, summing to 2.4 min.", "r²SCAN single point, 7 runs: from 13 s (10 atoms, 975 k-points) to 75 s (40 atoms, 45 k-points, cell with vacuum) on 16 vCPUs, summing to 4.6 min.", "r²SCAN single point (10 atoms, 169 k-points, cell with vacuum): 43 s on 4 vCPUs (Intel Xeon).", "Together these used 3.2 vCPU-hours.", "These runs were for 4 cuts of its faces together."]}}